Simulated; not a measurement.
{"material": "amorphous C₅₀Si₃₀H₁₄B₆ at 2.181 g/cm³", "nominal_atomic_percent": {"B": 6.0, "C": 50.0, "H": 14.0, "Si": 30.0}, "how_its_cells_were_made": "Learned potentials (NEPs) cooled 6 melts of about 110 atoms (starting temperature 3500 to 3900 K) at 7.6 to 34 K/ps, at the stated density. Of several coolings of each, the amorphous one of lowest energy was annealed by the learned potential PET-MAD. The amorphous ones were 6 from the NEP fitted to PBEsol. VASP, in r²SCAN+rVV10 without spin, then relaxed each glass's atoms at 0 K. Springs hindered gas molecules from forming while it was hot. The density is an input. So fast a quench leaves far more dangling bonds than a real film has, and the composition may really crystallise or unmix.", "cell": "Number 4 of 6. One cell's values scatter about the glass's.", "atoms_in_the_cell": {"B": 6, "C": 55, "H": 16, "Si": 33}, "structure": {"method": "A learned potential's quench, last relaxed in r²SCAN+rVV10 by our DFT code.", "cubic_cell_side_angstrom": 10.83, "positions_angstrom": {"B": [[7.54, 4.67, 6.1], [8.78, 3.91, 0.84], [6.55, 7.51, 3.65], [9.99, 4.88, 6.53], [2.29, 2.97, 1.36], [6.55, 9.88, 2.98]], "C": [[8.18, 1.96, 10.02], [2.95, 5.41, 6.7], [9.92, 4.93, 1.1], [4.1, 9.8, 8.9], [5.3, 1.16, 0.31], [10.63, 4.77, 2.5], [1.87, 7.06, 2.24], [8.05, 6.29, 9.65], [5.3, 7.14, 4.61], [5.1, 8.94, 8.06], [10.64, 9.46, 2.4], [3.95, 3.88, 8.84], [8.47, 10.31, 7.17], [7.39, 8.89, 3.92], [7.99, 5.03, 4.57], [8.73, 4.76, 7.21], [8.2, 10.68, 0.96], [2.0, 7.93, 5.93], [8.17, 7.47, 1.58], [0.99, 2.51, 0.71], [0.92, 4.84, 9.46], [4.0, 2.37, 9.13], [2.24, 8.47, 4.7], [4.06, 2.71, 5.67], [3.42, 7.19, 2.58], [3.49, 2.32, 2.32], [2.33, 7.37, 9.03], [7.45, 10.6, 1.94], [4.75, 7.43, 7.74], [2.77, 4.42, 1.0], [4.97, 9.79, 2.56], [3.32, 6.7, 10.1], [7.42, 7.65, 7.0], [8.46, 9.77, 8.7], [10.4, 7.26, 7.91], [5.28, 4.45, 9.39], [6.38, 4.14, 8.36], [9.82, 8.18, 5.21], [0.02, 10.68, 10.27], [5.48, 3.52, 10.69], [4.84, 2.25, 10.36], [8.93, 3.32, 10.18], [2.8, 10.7, 0.61], [5.12, 9.02, 1.08], [2.26, 9.27, 0.4], [0.11, 5.38, 5.59], [0.64, 10.03, 8.95], [10.5, 7.77, 10.53], [7.0, 6.67, 2.35], [6.12, 4.76, 6.86], [2.64, 4.76, 3.87], [6.71, 7.17, 9.89], [7.77, 3.31, 1.87], [10.02, 7.38, 3.9], [5.22, 4.42, 3.08]], "H": [[8.3, 2.71, 2.62], [7.67, 0.22, 7.06], [6.35, 3.06, 8.16], [3.02, 1.89, 9.24], [5.18, 9.44, 7.08], [9.4, 0.02, 6.95], [4.51, 1.81, 8.33], [10.64, 3.69, 2.7], [7.66, 1.9, 9.05], [0.94, 4.46, 8.43], [7.72, 6.1, 4.7], [10.72, 10.52, 2.65], [4.94, 2.06, 5.76], [3.97, 10.75, 8.37], [3.17, 2.11, 5.9], [0.65, 10.71, 8.09]], "Si": [[10.77, 3.79, 10.65], [3.23, 7.76, 0.89], [4.23, 4.19, 6.9], [2.71, 4.88, 10.04], [9.81, 5.56, 4.03], [4.02, 0.6, 1.89], [8.69, 6.62, 7.84], [4.59, 10.3, 10.64], [1.66, 5.27, 2.35], [0.4, 9.15, 0.68], [0.64, 6.69, 9.31], [5.06, 6.42, 9.36], [8.08, 4.52, 9.01], [7.01, 4.79, 2.92], [0.18, 7.41, 6.23], [6.86, 2.27, 0.55], [4.44, 3.83, 1.5], [1.29, 0.89, 0.23], [10.08, 8.76, 8.94], [6.92, 8.58, 8.59], [9.02, 8.51, 2.86], [2.32, 9.17, 9.35], [8.25, 8.84, 5.78], [5.87, 6.76, 6.44], [3.0, 7.09, 7.31], [9.22, 6.6, 0.35], [0.83, 8.14, 3.33], [6.51, 7.77, 0.84], [1.88, 5.13, 5.41], [8.97, 0.21, 10.15], [3.99, 8.47, 3.81], [3.86, 3.33, 3.89], [4.23, 5.9, 3.6]]}}, "density": {"method": "It's an input.", "g_per_cm3": 2.18}, "pressure": {"method": "The static pressure at that density, in r²SCAN+rVV10 by our DFT code.", "known_error": "It was within 1.5 GPa of VASP's in 19 films. It depends on the quench, and isn't a prediction of a deposited film's stress.", "gpa": -2.3}, "thermal_conductivity": {"method": "Calculated by the harmonic theory of Allen and Feldman, in r²SCAN+rVV10 without spin, by our plane-wave PAW DFT code. That relaxed the cell's atoms again at its volume, to 0.003 eV/Å, and found its force constants by perturbation theory, at 500 eV and the k-point (¼, ¼, ¼). They were interpolated to 4×4×4 wavevectors. The long-ranged forces of the Born charges are left out in this cell, where the filled and empty levels at that k-point, which may be a defect's, lie within 0.5 eV, and the levels there are smeared by 0.05 eV. A mode's diffusivity sums its couplings to the others by the heat flux, and we gave that sum's delta function a Gaussian's standard deviation of 1.9 meV, which is four spacings of the lower half of the modes. The modes have Bose–Einstein statistics, and the structure is frozen at every temperature. Anharmonicity, the long free paths of sound waves, any electrons' heat and a film's interfaces are left out.", "known_error": "It failed its check, and can read far too low. For 17 films of silicon nitride, silicon and carbon at room temperature, it gave a median 0.7 of the measured value, and 0.4 to 1.0 for eight in ten. It told them apart no better than one constant does. Hydrogenated silicon came out at a third of the measured value, and a bulk diamond-like carbon at under a tenth. Three carbon films read 0.8 to 1.5 at room temperature, and 0.4 to 0.9 at 100 K.", "cautions": ["Some of these results are doubtful; see the notes after them."], "at_300_k_w_per_m_k": 0.957, "along_x_y_and_z_at_300_k_w_per_m_k": [1.26, 0.65, 0.96], "by_temperature_w_per_m_k": {"100 K": 0.389, "150 K": 0.607, "200 K": 0.766, "250 K": 0.878, "300 K": 0.957, "400 K": 1.05, "500 K": 1.11, "600 K": 1.14}, "notes_on_the_results": {"cautions": ["In this cell, halving or doubling the Gaussian changes the value at 100 K by 21%."]}}, "run_times": ["r²SCAN+rVV10 relaxation, perturbation theory and Allen–Feldman sums in our DFT code (110 atoms): 408 s on 16 vCPUs (AMD EPYC)."]}